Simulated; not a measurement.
{"fragment": "SiH2Cl2", "formula": "SiH2Cl2", "covered_by": "PF3*, 3 in the cell, or 2.9 a nm²", "face": "δ-Ni₂Si(100)", "about": "Part of a network of reactions for the thermal atomic layer deposition of Ni2Si on itself. The slab was cut from the crystal at rev-vdW-DF2's lattice (a = 5.016, b = 3.715, c = 7.040 Å), and is 6.9 Å thick, with its lowest 44% of atoms held and Ni outermost. In rev-vdW-DF2 it had the lowest surface energy, by only 1 to 3%, of 57 endings of 9 low-index faces that aren't polar, each in its smallest cell, at chemical potentials midway between those of the film's equilibria with its two neighbouring solids. In rev-vdW-DF2's tests of this slab with Cl, CO and an adatom, a finer k-mesh than the energies' moved an energy of adsorption by up to 0.007 eV (0.5%), a wider cell (where the site was the same) by 0.009 eV (0.7%), and more held layers by 0.07 eV (5.0%), where the percentages are of those energies' mean size. The film is taken to be this form of the crystal, though it may grow in another, or be amorphous.", "method": "Plane-wave PAW DFT in our DFT code. rev-vdW-DF2 made the structures and vibrations, from starts that learned potentials proposed, and r²SCAN+rVV10, optB88-vdW and RPBE are single points on those structures. optB88-vdW is close kin to rev-vdW-DF2, so their agreement shows little. RPBE has no dispersion, so it binds large fragments too weakly, to the slab and to each other. A star marks what is adsorbed. Energies are electronic, with no zero-point energy unless they say so. PET-MAD ran with D3 dispersion. The slab is Ni48Si24, with its lowest 32 atoms held, in a cell of 1.05 nm² by 25 Å, with a dipole correction. Its k-mesh is 2×2 shifted for structures and 3×3 for energies, which are extrapolated from a Gaussian smearing of 0.2 eV. Each energy had a search for lower electronic states. rev-vdW-DF2's also tested for a magnet, and the other methods have spin only where it found one. In a bond or a structure the slab's atoms are marked (s) and the layer's (l), and z is from the slab's highest atom under the layer alone. Atoms count as bonded within 1.22 times the sum of their covalent radii plus 0.1 Å, and hollows of different stacking aren't told apart. Wavenumbers are with the slab held still, so by the reduced mass the stretch of a bond to one of its atoms is too low, by up to about half where that atom is much the lighter. The layer is held still too, so the stretch of a heavy atom's bond to one of its light atoms can be several times too low. The layer's copies are spectators, and whatever the equation names is added to them. Every structure has that same count, which stay whole on the slab but are arranged anew, and its energy is taken against the layer alone, as its own search arranged it, which needn't be the lowest way. What is added can squeeze the spectators into the rest of a small cell, which can cost more than on a wide face at this coverage. Only a metal atom that is added, bare or in a complex, may bond to spectators, and not if one of its ligands is their like. Any other bond to one counts as another species, and so as another step. Whether such a layer would form, or last at a process's temperature, isn't tested here.", "the_layer_alone_in_rev-vdW-DF2": {"copies_by_their_bonds": {"P to 1 Ni": 3}}, "known_errors": ["Against 9 binding energies of H, O and small molecules on Ru, Rh and Ir, derived from measurements, the mean absolute error was 0.33 eV (29% of the mean size) in rev-vdW-DF2, 0.49 (43%) in r²SCAN+rVV10, 0.33 (29%) in optB88-vdW and 0.29 (25%) in RPBE. In rev-vdW-DF2, all of them were too strong. RPBE's error is mostly that of NH₃ and two alkanes, which it binds too weakly or not at all. In rev-vdW-DF2, 7 differences between them of over 0.2 eV (0.61 on average) were 25% off, and 100% had the right sign. So rev-vdW-DF2 missed our pass mark (0.2 eV and 25%, with differences under 50% off and 85% right in sign). Trends between faces are barely tested. No measured case had a halogen, a precursor or a large ligand, or was on Mo or a compound.", "That check is of clean faces. Among spectators only two values were checked, water's binding among O on Ru and CO's barrier to burning among O on Rh (with 0.44 of a layer, against the measured 0.5), and the mean absolute error was 0.18 eV (20% of the mean size) in rev-vdW-DF2, 0.33 (37%) in r²SCAN+rVV10, 0.18 (21%) in optB88-vdW and 0.27 (30%) in RPBE. These are too few for a pass.", "A lower arrangement may exist. A fragment that is no step's reactant has seldom had such a start.", "Of 161 random states and tops on covered faces, a search twice as long from another seed found one lower by over 0.1 eV for 29 (18%), by 1.12 eV at most, and only a higher one for 25. It found one for 1 of the 2 that had none.", "In 14 random cases with no spin in the narrower cells, VASP's r²SCAN+rVV10 gave the saddles' heights over their two ends within 0.008 eV of this program's on average (1.0% of their mean size), and 0.04 eV at worst."], "search": "The learned potential PET-MAD relaxed 56 starts, and then 32 changes to the lowest. The starts brought the free molecule down onto the layer or into a hole in it, or took its poses from the clean face, so a lower form may lie behind a barrier. Some were set aside, as it broke up (8 starts); a spectator broke up (1 start). Another learned potential relaxed the lowest again. DFT relaxed 6 of the proposed structures.", "reaction": "SiH2Cl2(g) → SiH2Cl2*", "its_energy_eV": {"covered": {"rev-vdW-DF2": -1.49, "r²SCAN+rVV10": -1.69, "optB88-vdW": -1.48, "RPBE": -0.36, "range": "1.33 eV, 106% of their mean size (0.21 eV without RPBE)", "signs": "agree"}, "clean": {"rev-vdW-DF2": -1.85, "r²SCAN+rVV10": -2.15, "optB88-vdW": -1.72, "RPBE": -1.02}}, "rise_from_the_clean_face_eV": {"rev-vdW-DF2": 0.36, "r²SCAN+rVV10": 0.46, "optB88-vdW": 0.25, "RPBE": 0.66, "range": "0.41 eV, 95% of their mean size (0.21 eV without RPBE)", "signs": "agree"}, "entrance": "PET-MAD pressed the molecule through the layer onto the slab and lifted it off in several ways, and DFT relaxed only the highest point of the lowest one or two, with the height of its centre held and springs that keep its bonds from stretching far, which can raise it. A point whose layer then moved by over 0.8 Å is passed over, so the easiest way in may be lower. It lay 4.8 Å from the slab, and at -0.19 eV against the free molecule in rev-vdW-DF2. So no clear barrier over the gas was seen, but the potential may hide one further in. The layer moved by up to 0.4 Å in that relaxation, so a point further in may lie higher.", "in_rev-vdW-DF2": {"bonded": "Si to 2 Ni; H to 1 Ni (×2); Cl to 1 Ni", "bonded_on_the_clean_face": "Si to 2 Ni; H to 1 Ni (×2)", "bonds_to_the_slab_Å": {"Si2–Ni(s)": [2.2, 2.29], "H3–Ni(s)": [1.55], "H4–Ni(s)": [1.58], "Cl5–Ni(s)": [2.39]}, "own_bonds_Å": {"Cl1–Si2": 2.06, "Si2–H3": 1.74, "Si2–H4": 1.73, "Si2–Cl5": 2.18}, "bader_charge_e": -0.05, "bader_charges_e": {"Cl1": -0.71, "Si2": 2.06, "H3": -0.35, "H4": -0.39, "Cl5": -0.66}, "work_function_eV": {"the_layer_alone": 5.45, "with_it": 5.41}, "wavenumbers_cm-1": "66 76 83 139 173 231 273 392 482 506 551 897 939 1589 1705", "to_the_nearest_spectators_Å": ["H3–F(l) 2.77", "Cl5–F(l) 3.19", "Cl1–F(l) 3.23"], "structure_Å": "Cl1 0.00 0.00 3.44; Si2 -0.82 0.29 1.58; H3 -1.67 -1.23 1.45; H4 0.33 1.51 1.13; Cl5 -2.60 1.46 2.03; Ni(s) 0.44 0.79 -0.27; Ni(s) -1.26 -1.12 -0.05; Ni(s) -3.79 1.43 -0.04; F(l) -4.12 -2.30 2.14; F(l) -5.21 3.13 2.80; F(l) -0.07 -3.14 2.71"}, "doubts": ["Some of these results are doubtful; see the notes after them."], "notes_on_the_results": {"doubts": ["On PET-MAD 8 of 56 starts of SiH2Cl2* broke up, so it may split where it reaches the slab, as most of those starts put it in a ready hole in the layer. Its state is only the lowest that stayed whole.", "On PET-MAD 42 of 112 starts of SiH2Cl2* on the clean face broke up, so it may split as it lands. Its state is only the lowest that stayed whole."]}, "run_times": ["a search for a fragment's layers with the learned potential PET-MAD (120 atoms): 4,139 s on 16 vCPUs (AMD EPYC).", "anneals by molecular dynamics, and relaxations with a learned potential, and not DFT (84 atoms): 119 s on one shared H100.", "relaxations with a learned potential, and not DFT, 2 runs (84 to 89 atoms): 1 to 2 s each on one shared H100.", "rev-vdW-DF2 relaxation of a slab in our DFT code, 11 runs (84 to 89 atoms): 59 to 562 s each on 16 vCPUs (AMD EPYC, Intel Xeon).", "rev-vdW-DF2 single point on a slab in our DFT code, with a search for lower electronic states, 8 runs (84 to 89 atoms): 36 to 655 s each on 16 vCPUs (AMD EPYC, Intel Xeon).", "a search for a fragment's poses with the learned potential PET-MAD (77 atoms): 898 s on 16 vCPUs (AMD EPYC).", "a search for a fragment's poses among spectators with the learned potential PET-MAD, 2 runs (89 atoms): 786 to 1,194 s each on 16 vCPUs (AMD EPYC).", "r²SCAN+rVV10 single point on a slab in our DFT code, with a search for lower electronic states, 4 runs (84 to 89 atoms): 157 to 462 s each on 16 vCPUs (AMD EPYC, Intel Xeon).", "optB88-vdW single point on a slab in our DFT code, with a search for lower electronic states, 4 runs (84 to 89 atoms): 66 to 275 s each on 16 vCPUs (AMD EPYC, Intel Xeon).", "RPBE single point on a slab in our DFT code, with a search for lower electronic states, 4 runs (84 to 89 atoms): 37 to 72 s each on 16 vCPUs (AMD EPYC).", "rev-vdW-DF2 force constants of an adsorbate by finite differences in our DFT code (89 atoms): 472 s on 16 vCPUs (Intel Xeon).", "rev-vdW-DF2 relaxation with a molecule's height held in our DFT code, with the learned potential PET-MAD choosing the steps, 2 runs (89 atoms): 150 to 167 s each on 16 vCPUs (AMD EPYC)."]}